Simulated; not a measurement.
{"formula": "Ce3(BO3)S3", "space_group": "P-1", "property": "orbital make-up of the electronic states", "method": {"name": "r²SCAN, with Löwdin's projections of the states", "program": "our DFT code", "known_error": "In our tests on 61 crystals, our DFT code and VASP agreed within 0.05 eV on a centre and 1 point on a share nine times in ten, but another choice of orbitals often changes a share by 10 to 60% of itself, and typically moves a centre by 0.1 eV, or by 0.3 for an early metal's d and 0.7 for a metal's p."}, "notes": ["Our DFT code projects the states on free atoms' orbitals, made orthogonal by Löwdin's method, and our own script averages over energy, so counts and shares are approximate.", "A shell's centre is the mean energy of the middle 80% of its filled states, over all its element's atoms, and its marks are the means around their 10% and 90% points. Its count includes its share of the bonds, so a formally empty shell has one too.", "What a shell has below the lowest energy that is counted, as in the 2s bands of N, O and F, is left out, so its count can be short.", "Energies are from the valence-band top, and states are counted down to −12 eV. A shell may have gaps between its marks, so its centre is a mean and needn't be a level. Weight in a distant band can pull a mark far out, and the centre too.", "The shares of the highest filled and the lowest empty state are means over any states that are degenerate with them. Those within 0.3 eV can differ, since a flatter band nearby can outweigh that state.", "The rest of the states lies in shells that aren't named, such as most elements' outer s, or in no orbital, as between the atoms. Most metals' empty p shells aren't projected on, so their neighbours' counts and shares take in part of that weight.", "The d shell of Ce is wide enough to take in part of the neighbours' states, so its weight in the filled states can be too high.", "These states are calculated without spin–orbit coupling, which would split Ce 4f.", "The remaining notes are on the crystal's structure and ground state.", "r²SCAN leaves the 4f electron of trivalent Ce at the Fermi level, which can make an insulator a metal. A partly filled 4f shell has several states in r²SCAN, and a calculation can end in one that is up to 0.1 eV per atom above the lowest.", "Beside the open 4f shell of trivalent Ce, Eu or Yb, the gap in r²SCAN usually opens at the 4f levels, and was 4 to 8 times too narrow in our tests on five oxides.", "r²SCAN can choose the wrong magnetic order, or give one to a crystal that really has none."], "caution": "The crystal's structure or ground state is in some doubt; see the notes after the results.", "structure": {"cell": {"a": 4.139, "b": 7.824, "c": 11.476, "alpha": 91.16, "beta": 91.44, "gamma": 90.42}, "sites": [["Ce", "2i", 0.2249, 0.2427, 0.0072], ["Ce", "2i", 0.2303, 0.6317, 0.6751], ["Ce", "2i", 0.2671, 0.1404, 0.6465], ["B", "2i", 0.391, 0.5592, 0.1505], ["O", "2i", 0.2647, 0.6245, 0.0491], ["O", "2i", 0.2812, 0.405, 0.1908], ["O", "2i", 0.3322, 0.366, 0.8011], ["S", "2i", 0.2346, 0.6275, 0.417], ["S", "2i", 0.252, 0.1147, 0.394], ["S", "2i", 0.2526, 0.9383, 0.8612]], "relaxed_in": "r²SCAN", "starting_structure": "a guess, made by putting other elements into another crystal's structure, and relaxing or resizing it with learned potentials"}, "values": {"filled_shells": {"Ce 5d": {"electrons_per_atom": 1.3, "centre_eV": -4.08, "lower_mark_eV": -6.8, "upper_mark_eV": -2.6}, "Ce 4f": {"electrons_per_atom": 1.2, "centre_eV": -0.46, "lower_mark_eV": -3.1, "upper_mark_eV": 0.0}, "B 2p": {"electrons_per_atom": 1.0, "centre_eV": -7.32, "lower_mark_eV": -7.8, "upper_mark_eV": -6.3}, "O 2p": {"electrons_per_atom": 4.8, "centre_eV": -5.68, "lower_mark_eV": -8.2, "upper_mark_eV": -3.8}, "S 3p": {"electrons_per_atom": 4.6, "centre_eV": -3.17, "lower_mark_eV": -4.4, "upper_mark_eV": -2.2}}, "shares_within_0.3_eV_of_the_valence_band_top_percent": {"Ce 4f": 97, "Ce 5d": 1, "S 3p": 1}, "shares_within_0.3_eV_of_the_conduction_band_bottom_percent": {"Ce 4f": 47, "Ce 5d": 44, "S 3p": 3, "O 2p": 1, "the rest": 4}, "shares_of_the_highest_filled_state_percent": {"Ce 4f": 99}, "shares_of_the_lowest_empty_state_percent": {"Ce 5d": 57, "Ce 4f": 31, "S 3p": 5, "O 2p": 3, "the rest": 5}, "other_spins_edge_below_the_valence_band_top_eV": 1.66, "other_spins_edge_above_the_conduction_band_bottom_eV": 0.14, "top_and_bottom_have_opposite_spins": false}, "ground_state": {"method": "r²SCAN", "program": "our DFT code", "energy_above_hull_meV_per_atom": 0, "magnetic_order": "ferromagnetic", "kind_of_order_is_decided_in_this_method": false}, "notes_on_the_results": {"notes": ["The remaining notes are on the crystal's structure and ground state.", "The magnetic order is undecided, since the lowest states are too close to rank with confidence.", "The gap depends on the order: in r²SCAN and on the same k-points, another state, with opposed spins and no net moment, has a gap that is 0.08 eV wider."]}, "run_times": {"this_property": ["Our DFT code, r²SCAN single point with density of states (20 atoms, 84 k-points, 490-point k-mesh for the density of states, spin-polarised): 14 min on 16 vCPUs (Intel Xeon)."]}}